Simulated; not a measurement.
{"material": "amorphous Nb₀.₈Ti₀.₂O₂.₄ on monolayer WS₂", "family": "amorphous insulators on monolayer channels", "design": {"channel": "WS2", "host": "Nb", "guest": "Ti", "share": 0.2, "nitrogen": 0}, "what": "one cell of amorphous Nb₀.₈Ti₀.₂O₂.₄", "formula": "Nb24Ti6O72", "method": "Quenched from the melt with the learned potential PET-MAD, which also gave the vibrations, and relaxed with its cell in r²SCAN (our DFT code). The gap with vibrations is from one snapshot, so its difference from the gap at rest is noisy. A gap is at Γ. It passes over one filled level for every 20 anions, and up to as many empty ones that are spread over fewer than ten atoms. Our DFT code is version 0.2.0, and VASP is version 6.6.1, in our patched build r10. PET-MAD gives forces in two ways, as the gradient of its energy and by a quicker direct prediction, which needn't agree with it. This cell was quenched with the gradient, and the glasses in the method's own check against measurements with the direct forces. The optical permittivity is from r²SCAN in VASP.", "check_against_measurements": {"summary": "This method failed its check, against 20 barriers for holes by photoemission on MoS₂ and WS₂ of one or more layers. A change of insulator was 1.31 eV off (root mean square), where 0.5 was allowed and predicting no change gives 1.28. The values were 1.0 eV off, and the worst, one each of TiO₂ and ZnO, 2.5 eV. Three changes of channel on silica were 0.95 eV off, against 0.57. Six conduction edges by internal photoemission were from 0.4 eV too low to 1.4 eV too high. These figures are from before hydrogen was tethered to the anions in the melt. The channel's gap, which the barrier for electrons subtracts, is unchecked, as are the density, the permittivity and the bonds.", "properties": {}}, "caveats": ["By our own rule, a cell is partly crystallised if its cations' strongest Bragg peak is over half a perfect crystal's. Glassy ones have 0.15 to 0.4 of it, and some lie between.", "The hybrid's gaps of these glasses can miss those of real films by about 2 eV either way. Silica's is 9.9 eV against a measured 8.9 (Afanas'ev and Stesmans, 2000)."], "quench_ps": 14.4, "partly_crystallised": false, "density_g_cm3": 3.66, "optical_permittivity_zz": 4.141, "gap_ev": {"r2scan": 3.537, "hse06": 4.583, "dielectric_dependent_pbe0": 5.267, "dielectric_dependent_pbe0_with_vibrations": 4.787}, "cations": {"Nb": {"anions_around": 5.25, "median_bond_angstrom": 1.926}, "Ti": {"anions_around": 4.833, "median_bond_angstrom": 1.861}}, "largest_force_left_ev_angstrom": 0.049, "structure_from_learned_potential": {"lattice_angstrom": [[11.825, 0.0, 0.0], [0.0, 11.825, 0.0], [0.0, 0.0, 11.825]], "sites_fractional": [["O", 0.6904, 0.0235, 0.2948], ["Nb", 0.6359, 0.7716, 0.0168], ["Nb", 0.2819, 0.0387, 0.9914], ["O", 0.1262, 0.3269, 0.2488], ["Nb", 0.8432, 0.981, 0.3204], ["O", 0.9921, 0.7269, 0.5838], ["O", 0.4306, 0.7906, 0.5146], ["Nb", 0.763, 0.3879, 0.259], ["O", 0.0459, 0.7301, 0.119], ["O", 0.91, 0.1802, 0.9946], ["Nb", 0.297, 0.5489, 0.0196], ["O", 0.6529, 0.8944, 0.6909], ["O", 0.8862, 0.874, 0.7211], ["O", 0.8682, 0.9615, 0.9492], ["O", 0.5499, 0.9853, 0.5371], ["Nb", 0.552, 0.9847, 0.3659], ["O", 0.5143, 0.1411, 0.3854], ["O", 0.6186, 0.9233, 0.9317], ["Nb", 0.0487, 0.4097, 0.3711], ["O", 0.2345, 0.6427, 0.5259], ["O", 0.4413, 0.9247, 0.2743], ["Nb", 0.8959, 0.7034, 0.4628], ["O", 0.4106, 0.5, 0.1331], ["O", 0.4012, 0.3038, 0.512], ["O", 0.0392, 0.1257, 0.6286], ["O", 0.7468, 0.4985, 0.7031], ["O", 0.1679, 0.3213, 0.4711], ["O", 0.6483, 0.5121, 0.2721], ["O", 0.7502, 0.7662, 0.8901], ["O", 0.1263, 0.5644, 0.9768], ["Nb", 0.9714, 0.0407, 0.051], ["O", 0.189, 0.2235, 0.775], ["Ti", 0.7736, 0.527, 0.989], ["O", 0.6495, 0.1791, 0.9909], ["O", 0.1284, 0.5383, 0.2721], ["O", 0.7975, 0.244, 0.1833], ["O", 0.7908, 0.3754, 0.9045], ["Ti", 0.1287, 0.5719, 0.62], ["O", 0.2463, 0.7657, 0.3216], ["Nb", 0.3481, 0.6898, 0.43], ["O", 0.9158, 0.0836, 0.4069], ["O", 0.5996, 0.2138, 0.5868], ["O", 0.9533, 0.2984, 0.4518], ["O", 0.8869, 0.5657, 0.8785], ["O", 0.051, 0.1158, 0.1785], ["Ti", 0.1817, 0.0774, 0.7091], ["Nb", 0.1732, 0.3689, 0.8238], ["O", 0.0215, 0.3736, 0.856], ["O", 0.1396, 0.6808, 0.7287], ["Nb", 0.0358, 0.8032, 0.732], ["Nb", 0.4875, 0.5105, 0.2719], ["O", 0.2482, 0.1729, 0.0687], ["Nb", 0.2782, 0.217, 0.4739], ["O", 0.8157, 0.5617, 0.4644], ["O", 0.2645, 0.6806, 0.1255], ["Nb", 0.5978, 0.807, 0.5628], ["O", 0.9975, 0.7033, 0.3447], ["O", 0.0559, 0.5181, 0.481], ["Ti", 0.1751, 0.1927, 0.2063], ["O", 0.9838, 0.5136, 0.6784], ["O", 0.8765, 0.2957, 0.6737], ["O", 0.4857, 0.3595, 0.311], ["O", 0.8755, 0.5873, 0.084], ["O", 0.12, 0.9282, 0.7054], ["Ti", 0.5721, 0.0682, 0.9059], ["Nb", 0.6884, 0.5586, 0.5734], ["O", 0.439, 0.0617, 0.9854], ["O", 0.7089, 0.8077, 0.1364], ["Nb", 0.3689, 0.799, 0.1755], ["O", 0.5634, 0.6528, 0.612], ["Nb", 0.6339, 0.0717, 0.6565], ["Nb", 0.9154, 0.1849, 0.5591], ["O", 0.5153, 0.0949, 0.7649], ["Nb", 0.8901, 0.431, 0.764], ["Nb", 0.7771, 0.9079, 0.8299], ["Nb", 0.9979, 0.6502, 0.9918], ["O", 0.1026, 0.0077, 0.9826], ["O", 0.2669, 0.0288, 0.8326], ["O", 0.9085, 0.956, 0.1795], ["O", 0.2843, 0.9188, 0.097], ["Nb", 0.7751, 0.2621, 0.0239], ["O", 0.7034, 0.3009, 0.3763], ["O", 0.3705, 0.615, 0.916], ["Ti", 0.123, 0.6822, 0.248], ["O", 0.4478, 0.6895, 0.2747], ["O", 0.6204, 0.838, 0.4089], ["O", 0.4756, 0.7859, 0.0647], ["O", 0.7454, 0.7296, 0.5575], ["Nb", 0.5558, 0.2888, 0.4523], ["O", 0.2039, 0.4584, 0.697], ["O", 0.6037, 0.4416, 0.5122], ["O", 0.7192, 0.0659, 0.8023], ["O", 0.7834, 0.0945, 0.5872], ["O", 0.8489, 0.8514, 0.4062], ["O", 0.6459, 0.6092, 0.0002], ["O", 0.2681, 0.1019, 0.5866], ["O", 0.0101, 0.7742, 0.8879], ["O", 0.9074, 0.4384, 0.2858], ["O", 0.4073, 0.5417, 0.4121], ["O", 0.7266, 0.411, 0.0949], ["O", 0.2695, 0.3989, 0.9454], ["O", 0.2634, 0.1507, 0.3311]]}, "structure_after_r2scan": {"lattice_angstrom": [[12.006, -0.262, -0.285], [-0.262, 11.891, -0.027], [-0.285, -0.027, 11.672]], "sites_fractional": [["O", 0.6758, 0.0231, 0.2739], ["Nb", 0.643, 0.773, 0.0222], ["Nb", 0.2884, 0.0353, 0.9984], ["O", 0.1345, 0.3229, 0.2536], ["Nb", 0.8252, 0.9762, 0.2985], ["O", 0.9729, 0.7367, 0.5731], ["O", 0.4368, 0.7882, 0.5129], ["Nb", 0.764, 0.3977, 0.2644], ["O", 0.0529, 0.7329, 0.116], ["O", 0.9137, 0.1968, 0.0097], ["Nb", 0.2873, 0.5452, 0.0275], ["O", 0.6561, 0.8928, 0.6897], ["O", 0.88, 0.8677, 0.7204], ["O", 0.8838, 0.9757, 0.9355], ["O", 0.5515, 0.9871, 0.534], ["Nb", 0.5497, 0.9895, 0.3606], ["O", 0.5243, 0.1454, 0.3829], ["O", 0.6255, 0.919, 0.9318], ["Nb", 0.0564, 0.4069, 0.3678], ["O", 0.2514, 0.628, 0.545], ["O", 0.4314, 0.926, 0.2734], ["Nb", 0.8875, 0.7036, 0.4437], ["O", 0.4066, 0.5011, 0.139], ["O", 0.4135, 0.3004, 0.5168], ["O", 0.0307, 0.1277, 0.6238], ["O", 0.7465, 0.4988, 0.6953], ["O", 0.1779, 0.3332, 0.4806], ["O", 0.6477, 0.5124, 0.2687], ["O", 0.7636, 0.7738, 0.9064], ["O", 0.121, 0.564, 0.9716], ["Nb", 0.98, 0.0582, 0.0456], ["O", 0.1686, 0.2162, 0.8008], ["Ti", 0.7746, 0.532, 0.9839], ["O", 0.6522, 0.1796, 0.9875], ["O", 0.1271, 0.535, 0.267], ["O", 0.7872, 0.2531, 0.1896], ["O", 0.787, 0.3779, 0.9016], ["Ti", 0.1349, 0.5592, 0.6269], ["O", 0.2458, 0.7544, 0.3324], ["Nb", 0.3468, 0.6795, 0.4364], ["O", 0.8933, 0.0764, 0.3985], ["O", 0.6112, 0.2216, 0.5938], ["O", 0.9637, 0.2909, 0.4415], ["O", 0.8861, 0.5683, 0.8736], ["O", 0.0687, 0.1055, 0.1866], ["Ti", 0.1754, 0.0774, 0.7231], ["Nb", 0.1553, 0.3629, 0.8424], ["O", 0.0053, 0.3699, 0.8621], ["O", 0.1274, 0.6826, 0.7173], ["Nb", 0.0276, 0.803, 0.7239], ["Nb", 0.4885, 0.5022, 0.2782], ["O", 0.2715, 0.1639, 0.0907], ["Nb", 0.2783, 0.2257, 0.4914], ["O", 0.8075, 0.5603, 0.4534], ["O", 0.2655, 0.6785, 0.128], ["Nb", 0.6002, 0.8085, 0.5567], ["O", 0.9993, 0.6954, 0.3409], ["O", 0.0646, 0.515, 0.4824], ["Ti", 0.1894, 0.1901, 0.2175], ["O", 0.9833, 0.5074, 0.6781], ["O", 0.8714, 0.2955, 0.6608], ["O", 0.4852, 0.3523, 0.3069], ["O", 0.8788, 0.5946, 0.0813], ["O", 0.1107, 0.9298, 0.6976], ["Ti", 0.5725, 0.0614, 0.9064], ["Nb", 0.6874, 0.5642, 0.5659], ["O", 0.4452, 0.0545, 0.9867], ["O", 0.7155, 0.8107, 0.1482], ["Nb", 0.3802, 0.7913, 0.1751], ["O", 0.5688, 0.655, 0.6107], ["Nb", 0.6387, 0.0738, 0.6556], ["Nb", 0.912, 0.1816, 0.548], ["O", 0.5188, 0.0871, 0.7626], ["Nb", 0.884, 0.426, 0.7563], ["Nb", 0.7794, 0.9084, 0.8283], ["Nb", 0.9999, 0.6516, 0.9844], ["O", 0.1088, 0.0356, 0.9756], ["O", 0.2696, 0.0245, 0.8341], ["O", 0.8973, 0.9756, 0.1633], ["O", 0.2863, 0.9078, 0.0861], ["Nb", 0.7756, 0.269, 0.0262], ["O", 0.7086, 0.3114, 0.3854], ["O", 0.3577, 0.6008, 0.9173], ["Ti", 0.1215, 0.6801, 0.2496], ["O", 0.4498, 0.6932, 0.2816], ["O", 0.6204, 0.8491, 0.4024], ["O", 0.484, 0.783, 0.067], ["O", 0.7411, 0.731, 0.5402], ["Nb", 0.5631, 0.2887, 0.4557], ["O", 0.1999, 0.4512, 0.7189], ["O", 0.5948, 0.4532, 0.4964], ["O", 0.7226, 0.0656, 0.8032], ["O", 0.779, 0.0899, 0.5833], ["O", 0.8423, 0.8409, 0.3736], ["O", 0.6502, 0.6134, 0.9971], ["O", 0.2624, 0.1165, 0.6075], ["O", 0.0157, 0.7762, 0.8833], ["O", 0.9122, 0.442, 0.2866], ["O", 0.3995, 0.5344, 0.4071], ["O", 0.7324, 0.4172, 0.0934], ["O", 0.2462, 0.3888, 0.9736], ["O", 0.2653, 0.1486, 0.3524]]}, "run_times": ["r²SCAN and HSE06 on the channel in our DFT code, 2 runs (3 to 12 atoms): 22 to 28 s each on 16 vCPUs (AMD EPYC, Intel Xeon).", "melt and quench of the film with PET-MAD, 16 runs (114 atoms): 836 to 2,286 s each on 4 vCPUs (AMD EPYC, Intel Xeon).", "relaxation of the sheet on the film with PET-MAD and D3, 16 runs (150 atoms): 235 to 990 s each on 4 vCPUs (AMD EPYC, Intel Xeon).", "r²SCAN+rVV10 relaxation of the stack in our DFT code, 16 runs (150 atoms): 60 to 110 s each on 16 vCPUs (AMD EPYC).", "melt, quench and vibrations of the glass with PET-MAD, on its energy's gradient, 6 runs (102 atoms): 1,622 to 1,742 s each on 4 vCPUs (Intel Xeon).", "r²SCAN relaxation of the glass in our DFT code, 6 runs (102 atoms): 214 to 2,895 s each on 16 vCPUs (AMD EPYC, Intel Xeon).", "levels of the glass in our DFT code, once with HSE06 and twice with dielectric-dependent PBE0, 6 runs (102 atoms): 273 to 605 s each on 16 vCPUs (AMD EPYC, Intel Xeon)."]}